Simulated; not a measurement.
{"formula": "LaAgGeTe3", "space_group": "P2_1/m", "property": "refractive index and optical absorption", "method": {"name": "r²SCAN+rVV10 by independent particles, moved to HSE06's gap, without excitons, local fields, phonons or spin–orbit coupling", "program": "dft", "known_error": "In our tests on 54 crystals with direct gaps over 1.2 eV, it missed the refractive index measured below the gap by 3% on average, while Abbe numbers were about a quarter too high, and absorption near the edge was often only half the measured."}, "notes": ["If p, d or f levels of Te form a band edge, spin–orbit coupling mixes them, which can brighten a weak or forbidden transition, though not one that parity forbids, and can shrink the spread between polarisations. r²SCAN+rVV10 misplaces the f levels of La, so the transitions from or to them are unreliable.", "The onsets share the error of HSE06's gap. In our tests on 80 compounds of Cu or Ag, HSE06 missed the measured gap by 0.35 eV on average, and was usually too narrow.", "Coordinates of k are in the reciprocal axes of the conventional cell.", "The remaining notes are on the crystal's structure and ground state.", "r²SCAN+rVV10 puts Cu's and Ag's filled d levels too high, so such a compound's gap is typically 0.6 to 1.1 eV too narrow, and can close."], "caution": "Some of these results are doubtful; see the notes after them.", "structure": {"cell": {"a": 8.71, "b": 4.312, "c": 9.617, "beta": 103.24}, "sites": [["Ag", "2e", 0.0816, 0.25, 0.079], ["La", "2e", 0.1848, 0.25, 0.7436], ["Ge", "2e", 0.6651, 0.25, 0.6423], ["Te", "2e", 0.1004, 0.25, 0.3771], ["Te", "2e", 0.5694, 0.25, 0.344], ["Te", "2e", 0.7354, 0.25, 0.9932]], "relaxed_in": "r²SCAN+rVV10", "starting_structure": "a calculated one from the Alexandria database"}, "values": {"refractive_index_at_long_wavelengths": 3.62, "electronic_permittivity": 13.1, "refractive_index_at_589_nm": 4.82, "refractive_index_at_589_nm_by_polarisation": {"at 27° from c": 4.44, "along b": 5.01, "at 14° from a": 4.99}, "birefringence_at_long_wavelengths": 0.222, "birefringence_at_589_nm": 0.569, "abbe_number": null, "onset_of_direct_absorption_at_1_per_μm_eV": 1.7, "onset_above_band_gap_eV": 0.33, "onset_of_direct_absorption_at_10_per_μm_eV": 2.04, "direct_absorption_at_589_nm_per_μm": 13, "efficiency_of_an_ideal_solar_cell_0.5_μm_thick_by_direct_absorption_percent": 22.3}, "ground_state": {"method": "r²SCAN+rVV10", "program": "dft", "energy_above_hull_meV_per_atom": 63, "magnetic_order": "none"}, "notes_on_the_results": {"notes": ["Every transition is moved up by 0.28 eV, which makes the least direct gap 1.62 eV, as in HSE06. The band gap in HSE06 is 1.37 eV, and without phonons nothing is absorbed between the two.", "The transition across r²SCAN+rVV10's least direct gap, at the zone-boundary point k = (0, 0, 0.5), is weak: its Kane energy 2|p|²/m is 0.15 eV, as a mean over polarisations. The first transition at that point whose mean Kane energy is 1 eV or more lies 0.34 eV higher.", "Some polarisation reaches 1 per μm at 1.66 eV, and at 1.81 eV all of them do, a spread of 0.16 eV. The first polarisation lies along b and the last at 22° from a, 90° apart.", "Up to 9 eV, the mean ε₂, smoothed, has a peak of 24 at 3.1 eV.", "Light of 589 nm lies above the direct gap, so the index there is the real part of a complex one, which we haven't tested and which can change fast with the wavelength. The mean index rises by 0.5238 from 656 to 486 nm, for an Abbe number of 7.3, which doesn't count, since the crystal absorbs at or near those wavelengths.", "Sunlight (AM1.5G) offers 33.9 mA/cm² above the band gap of 1.37 eV, of which a film 500 nm thick on a mirror, with no reflection at its front, absorbs 22.7 by direct transitions. With only the radiative loss of a perfect absorber with that gap, a film's efficiency would be 22.3%.", "Spin–orbit coupling, which is left out, narrows the least direct gap by 0.16 eV, and may move the onsets by as much."]}, "run_times": {"this_property": ["HSE06 single point with band energies (12 atoms, 48 k-points, bands at 5 k-points): 55 s on 16 vCPUs (AMD EPYC).", "r²SCAN+rVV10 single point with independent-particle optics, 2 runs (12 atoms, 48 k-points): 45 s (1 k-point for the optics, 44 empty bands) and 16 min (87 empty bands) on 4 vCPUs (AMD EPYC).", "Together these used 80 vCPU-minutes."]}}